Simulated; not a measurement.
{"formula": "U2SiO8·2H2O", "space_group": "Fddd", "property": "spin–orbit splittings at the band edges", "method": {"name": "r²SCAN with spin–orbit coupling", "program": "dft", "known_error": "In our tests on 11 semiconductors with no atom heavier than tellurium, r²SCAN's split-off energies were typically 5% under the measured ones (in Carrier and Wei, arXiv:cond-mat/0403409), while its gaps are usually too narrow, and its spin splittings have had only one test against measurement (Sakano et al., arXiv:1205.3005)."}, "notes": ["The bands, and so the gap, were made self-consistent with spin–orbit coupling, with no atom moved.", "The crystal has an inversion, which with time reversal keeps every level twofold, so no band's spins are split.", "The remaining notes are on the crystal's structure and ground state.", "Where empty 5f levels set the gap, that in r²SCAN can be far narrower than a hybrid functional's, and we haven't tested it against measurement.", "With spin–orbit coupling a gap in r²SCAN is usually too narrow, so it needn't be nearer the real one than the gap without."], "values": {"r²SCAN_gap_without_the_coupling_eV": 2.41, "r²SCAN_gap_with_the_coupling_eV": 2.03, "valence_top_at": "Γ", "conduction_bottom_at": "Γ", "valence_spin_splitting_meV": 0, "valence_spin_splitting_coefficient_α_eV_Å": 0, "conduction_spin_splitting_meV": 0, "conduction_spin_splitting_coefficient_α_eV_Å": 0}, "structure": {"origin_choice": 2, "cell": {"a": 8.092, "b": 11.398, "c": 18.774}, "sites": [["U", "16g", 0.125, 0.125, 0.2938], ["H", "32h", 0.0365, 0.0935, 0.4505], ["Si", "8a", 0.125, 0.125, 0.125], ["O", "16g", 0.125, 0.125, 0.4212], ["O", "32h", 0.023, 0.0443, 0.0682], ["O", "32h", 0.0629, 0.2915, 0.5447]], "relaxed_in": "r²SCAN", "starting_structure": "a measured one from the Crystallography Open Database"}, "ground_state": {"method": "r²SCAN", "program": "dft", "energy_above_hull_meV_per_atom": 4, "magnetic_order": "none"}, "notes_on_the_results": {"notes": ["Without the coupling, the conduction edge at Γ has three levels within 65 meV. With it, the second pair of levels there lies 61 meV higher than the first, and the third 85 meV higher. The closest fit to one threefold level has a split-off energy of 55 meV. That doesn't count as a value, since they may be unrelated f levels of U.", "Without the coupling, the valence edge isn't a threefold level that lies clear of the other bands, so it gets no split-off energy."]}, "run_times": {"this_property": ["r²SCAN+SOC single point with band energies (34 atoms, 32 k-points, with a search for the band edges over many further k-points): 6.0 min on 16 vCPUs (AMD EPYC)."]}}